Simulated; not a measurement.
{"material": "amorphous Zr₂Al₂O₇", "defect": "S in place of O", "method": "These results are calculated by density functional theory, in the hybrid HSE06 unless a key names another functional. The film is modelled by 6 periodic cells, with no surface, which were chosen from 8 for a low energy and a wide gap. First the learned potential PET-MAD-S 1.6 quenched them from the melt at about 60 K/ps, with springs to keep hot anions from pairing. r²SCAN then aged each by keeping whichever of over 100 local disturbances lowered it, and r²SCAN+rVV10 relaxed it to zero stress. Plain r²SCAN then relaxed its atoms once more. Each site is a random O atom of a cell. The film only relaxes about the defect, and isn't melted or annealed with it, so an impurity that was there during growth may be bonded otherwise. Our plane-wave PAW DFT code relaxed each charge at fixed volume and spin, first in r²SCAN (500 eV) from distorted starts and from the neighbouring charges' structures, and then in HSE06 (450 eV) from the best of those, at Γ. Spin–orbit coupling and zero-point motion are left out. Charged cells have Kumagai and Oba's correction, and vertical levels that of Gake et al., both in our own code, with the film's dielectric constants from perturbation theory in r²SCAN, at Γ in one to three of its cells.", "known_error": "In our tests, mostly on vacancies, H and main-group guests in oxides and nitrides, a site's thermodynamic level in HSE06 moved by 0.05 eV in VASP at the same structures (root mean square), by 0.2 in a cell four times as large, and by 0.2 with 60% more starts, which moved a mean of six sites by 0.1. Most hardly moved, and a few by 1 eV or more. Those starts moved HSE06's vertical levels by 0.4 eV, and formation energies in both HSE06 and r²SCAN by 0.2, apart from two sites in Si₃N₄. Where we compared them, HSE06's gaps of such cells lay from about 1.5 eV under measured ones (SiO₂ and AlN) to about 1 over (Nb₂O₅), so whether a level near an edge is in a real film's gap isn't settled.", "check_against_measurements": "In HSE06, eleven vertical levels in amorphous oxides were 0.9 eV from measured absorption, photoemission and detrapping energies (root mean square), which misses our bar of 0.6, though an absorption also has the attraction that these leave out. The error in a change was 1.2 eV, against 2.1 for predicting none. HSE06's thermodynamic levels in two silicate glasses failed against redox potentials in melts: under 80% of pairs were in order, and changes were worse than predicting none. A melt compensates each charge and these cells don't, and the errors follow the defect's charge, by about 1 eV for each unit.", "definitions": "A level is the Fermi level at which two relaxed charges are equal in energy, whatever barrier lies between them. A vertical level keeps the atoms of its first charge, and has no attraction between electron and hole. Each method's edges are its own highest filled and lowest empty levels of the same cell with nothing added. They can be tail states, and they and the film's own traps can lie on the miscoordinated atoms that a fast quench leaves. U is the level at which a charge gains an electron less that at which it loses one. It is given only at sites where every carrier is on or beside the defect, so its mean needn't be the difference of the mean levels. A carrier counts as spread if under about half of it lies in a sphere of 15 atoms' volume. So small a cell can't hold a shallow, hydrogen-like state. A state with no unpaired electron is spin-restricted. Each method has its own state of each charge, which is the lowest that it found, except that one with a spread carrier has to be 0.7 eV lower to count, and one with a carrier trapped elsewhere 0.5 eV. Charges that weren't tried can be lower, as the film itself can trap further carriers. A bond is any contact within 0.45 Å of the covalent radii's sum that no third atom bridges at over 80°. Formation energies have the Fermi level at the method's own valence edge, and exchange atoms with orthorhombic S₈ and O₂ molecules. They leave out what the glass itself gained, where undoing the defect shows a gain. An atom's spin or share is that in its Voronoi cell.", "charges_tried": ["+2", "+1", "0", "−1"], "site": "5 of 6", "place_angstrom": [8.55, 1.32, 4.14], "bonds_of_the_O_that_was_there_in_r2scan": "Zr at 2.06, Zr at 2.06, Al at 2.08, Zr at 2.64 Å", "the_host_cells_atoms_by_number_of_bonds_in_r2scan": {"Al": {"4": 6, "5": 8, "6": 6}, "O": {"2": 1, "3": 45, "4": 22, "5": 2}, "Zr": {"5": 1, "6": 5, "7": 12, "8": 2}}, "structure_before_relaxing_made_from_the_r2scan_host": {"lattice_angstrom": [[10.869, -0.009, 0.049], [-0.009, 10.993, -0.006], [0.049, -0.006, 10.431]], "positions_angstrom": {"Al1": [4.54, 2.2, 2.85], "Al2": [7.23, 6.58, 1.4], "Al3": [8.77, 4.85, 7.53], "Al4": [7.01, 7.08, 8.87], "Al5": [2.07, 6.8, 0.19], "Al6": [7.71, 7.57, 6.02], "Al7": [2.4, 2.73, 5.15], "Al8": [10.61, 6.17, 1.85], "Al9": [3.78, 3.19, 8.09], "Al10": [0.81, 1.35, 6.95], "Al11": [2.2, 9.69, 9.17], "Al12": [6.32, 4.21, 2.94], "Al13": [1.89, 7.08, 7.37], "Al14": [0.9, 4.27, 7.18], "Al15": [6.48, 4.08, 9.86], "Al16": [10.73, 0.27, 9.33], "Al17": [2.63, 1.6, 0.32], "Al18": [9.0, 5.16, 4.29], "Al19": [6.86, 0.26, 3.56], "Al20": [4.09, 6.06, 8.89], "O21": [10.3, 10.08, 3.22], "O22": [1.22, 5.75, 6.29], "O23": [7.69, 0.36, 1.95], "O24": [5.91, 7.18, 5.48], "O25": [10.47, 1.78, 8.33], "O26": [1.42, 1.98, 3.73], "O27": [4.53, 3.98, 2.56], "O28": [4.63, 10.39, 7.67], "O29": [9.18, 8.86, 5.87], "O30": [0.25, 7.78, 7.9], "O31": [10.21, 2.39, 2.43], "O32": [1.42, 8.1, 5.55], "O33": [4.32, 8.1, 2.23], "O34": [5.29, 10.44, 3.0], "O35": [7.63, 3.9, 8.44], "O36": [5.32, 7.36, 8.68], "O37": [1.88, 6.07, 2.02], "O38": [0.51, 9.73, 10.02], "O39": [10.82, 4.63, 1.04], "O40": [3.54, 6.63, 4.18], "O41": [6.42, 0.64, 5.35], "O42": [9.19, 2.91, 10.43], "O43": [3.74, 6.48, 6.97], "O44": [0.26, 7.19, 0.34], "O45": [8.87, 6.48, 2.0], "O46": [2.47, 8.55, 0.35], "O47": [7.41, 9.53, 4.18], "O48": [6.85, 8.86, 7.02], "O49": [2.08, 10.28, 2.38], "O50": [0.95, 1.31, 10.34], "O51": [6.52, 2.17, 9.91], "O52": [3.2, 10.86, 10.04], "O53": [3.78, 2.18, 9.52], "O54": [10.35, 4.6, 8.26], "O55": [3.42, 3.81, 6.41], "O56": [3.84, 1.22, 1.6], "O57": [3.95, 1.98, 4.45], "O58": [6.32, 2.14, 3.16], "O59": [8.75, 4.31, 5.85], "O60": [2.49, 1.23, 6.31], "O61": [0.74, 2.95, 6.05], "O62": [5.01, 1.94, 7.36], "O63": [8.09, 3.92, 3.42], "O64": [10.67, 5.2, 3.64], "O65": [2.02, 3.2, 0.94], "O66": [2.32, 4.39, 4.16], "O67": [6.96, 5.92, 10.2], "O68": [0.12, 7.64, 2.97], "O69": [9.61, 9.98, 8.11], "O70": [7.2, 0.06, 8.56], "O71": [9.12, 0.4, 10.19], "O72": [4.91, 4.48, 8.81], "O73": [3.83, 6.16, 0.27], "O74": [8.26, 1.65, 6.8], "O75": [1.89, 3.52, 8.45], "O76": [9.44, 9.06, 1.13], "O77": [2.25, 6.23, 8.94], "O78": [1.17, 10.76, 7.96], "O79": [8.04, 6.51, 7.5], "O80": [5.61, 10.26, 0.19], "O81": [6.89, 3.91, 1.23], "O82": [6.0, 4.2, 4.88], "O83": [10.73, 0.31, 5.83], "O84": [6.07, 6.02, 2.65], "O85": [2.76, 8.61, 7.89], "O86": [4.41, 9.47, 5.24], "O87": [7.09, 8.33, 1.95], "O88": [8.47, 6.82, 4.56], "O89": [7.97, 8.31, 9.63], "Zr90": [5.14, 0.71, 9.17], "Zr91": [10.55, 0.92, 3.88], "Zr92": [4.37, 0.57, 5.95], "Zr93": [3.9, 10.02, 1.46], "Zr94": [7.96, 10.5, 6.7], "Zr95": [8.28, 1.89, 8.83], "Zr96": [4.37, 5.26, 5.45], "Zr97": [0.68, 9.19, 1.63], "Zr98": [0.15, 9.37, 6.51], "Zr99": [9.99, 8.29, 9.5], "Zr100": [1.05, 3.66, 2.59], "Zr101": [7.61, 10.09, 0.36], "Zr102": [0.35, 3.29, 9.92], "Zr103": [8.88, 8.44, 3.13], "Zr104": [4.71, 8.46, 6.99], "Zr105": [7.42, 2.65, 5.23], "Zr106": [8.27, 2.4, 1.75], "Zr107": [3.98, 5.94, 2.19], "Zr108": [5.53, 8.5, 3.76], "Zr109": [1.43, 6.46, 4.34], "S110": [8.55, 1.32, 4.14]}}, "gap_in_hse06_ev": 4.98, "gap_in_r2scan_ev": 3.8, "levels": [{"charges": "+2/+1", "above_valence_edge_in_hse06_ev": 2.65, "below_conduction_edge_in_hse06_ev": 2.33, "above_valence_edge_in_r2scan_ev": 1.67}, {"charges": "+1/0", "above_valence_edge_in_hse06_ev": 1.54, "below_conduction_edge_in_hse06_ev": 3.44, "above_valence_edge_in_r2scan_ev": 0.92}, {"charges": "0/−1", "above_valence_edge_in_hse06_ev": 4.47, "below_conduction_edge_in_hse06_ev": 0.51, "above_valence_edge_in_r2scan_ev": 3.6, "notes_on_hse06": ["Here a carrier lies mainly on the film's atoms beyond the defect's first neighbours at charge −1, in a trap that the film has anyway or that the defect made."]}, {"charges": "+2/0", "above_valence_edge_in_hse06_ev": 2.09, "below_conduction_edge_in_hse06_ev": 2.88, "above_valence_edge_in_r2scan_ev": 1.29}], "vertical_levels": [{"from_charge": "+1", "to_charge": "+2", "above_valence_edge_in_hse06_ev": 0.03, "below_conduction_edge_in_hse06_ev": 4.95}, {"from_charge": "+1", "to_charge": "0", "above_valence_edge_in_hse06_ev": 3.12, "below_conduction_edge_in_hse06_ev": 1.86}, {"from_charge": "0", "to_charge": "+1", "above_valence_edge_in_hse06_ev": 0.18, "below_conduction_edge_in_hse06_ev": 4.79}], "u_by_charge_in_hse06_ev": {"+1": -1.11}, "states_in_hse06": [{"charge": "+2", "unpaired_electrons": 0, "carriers": "on or beside the defect", "lowest_of_the_charges_tried_at_fermi_levels": "below 2.09 eV", "formation_energy_in_r2scan_ev": 1.34, "correction_included_in_hse06_ev": 0.54, "bonds_of_the_added_S": "O at 1.69, Zr at 2.83 Å", "new_bonds_between_anions": ["O74–S110 at 1.69 Å"], "other_minima": [{"uncorrected_energy_over_this_in_hse06_ev": 0.28, "unpaired_electrons": 0}], "unpaired_electrons_tried_in_either_method": [0, 2], "starts": {"HSE06": 2, "r²SCAN": 11}, "largest_force_ev_per_angstrom": 0.025, "relaxed_positions_of_atoms_that_moved_over_0.15_angstrom": {"Al6": [7.43, 7.18, 6.07], "Al7": [2.56, 2.87, 5.2], "Al10": [1.03, 1.35, 6.96], "O23": [7.81, 0.47, 2.1], "O24": [5.75, 7.07, 5.45], "O26": [1.85, 2.14, 3.62], "O29": [9.44, 9.08, 5.46], "O31": [10.33, 2.21, 2.65], "O35": [7.66, 3.73, 8.44], "O39": [10.67, 4.53, 1.11], "O40": [3.49, 6.77, 4.08], "O42": [9.26, 2.66, 10.43], "O48": [6.91, 8.69, 6.9], "O49": [1.87, 10.49, 2.39], "O51": [6.6, 2.04, 9.85], "O53": [3.89, 2.06, 9.34], "O57": [4.11, 2.02, 4.55], "O59": [8.48, 4.28, 5.88], "O60": [2.8, 1.49, 6.63], "O61": [0.89, 2.93, 6.02], "O62": [5.38, 2.15, 7.06], "O63": [8.11, 4.03, 3.25], "O66": [2.41, 4.53, 4.19], "O69": [9.58, 9.88, 7.85], "O70": [7.16, 0.12, 8.25], "O71": [9.11, 0.14, 10.04], "O74": [8.43, 1.5, 6.55], "O79": [7.96, 6.38, 7.59], "O81": [6.84, 3.76, 1.17], "O82": [5.9, 4.35, 4.8], "O83": [11.54, 0.2, 5.59], "Zr90": [5.3, 0.6, 9.2], "Zr91": [11.34, 0.67, 3.63], "Zr94": [7.96, 10.3, 6.41], "Zr95": [8.33, 1.72, 8.76], "Zr96": [4.28, 5.42, 5.38], "Zr101": [7.68, 10.02, 0.6], "Zr103": [8.93, 8.44, 3.35], "Zr105": [6.72, 2.69, 5.57], "Zr106": [8.38, 2.5, 1.8], "S110": [9.0, 1.55, 4.96]}}, {"charge": "+1", "unpaired_electrons": 1, "carriers": "on or beside the defect", "formation_energy_in_r2scan_ev": 3.01, "correction_included_in_hse06_ev": 0.17, "bonds_of_the_added_S": "Al at 2.59, Zr at 2.66, Zr at 2.75, Zr at 2.75, Zr at 3.23 Å", "atoms_with_most_spin": [{"atom": "S110", "spin": 0.6}, {"atom": "O74", "spin": 0.24, "from_the_added_atom_angstrom": 2.3, "bonds": "Zr at 2.05, Zr at 2.09, Zr at 2.17 Å"}], "other_minima": [{"uncorrected_energy_over_this_in_hse06_ev": 0.12, "unpaired_electrons": 1}], "unpaired_electrons_tried_in_either_method": [1], "starts": {"HSE06": 2, "r²SCAN": 12}, "largest_force_ev_per_angstrom": 0.017, "relaxed_positions_of_atoms_that_moved_over_0.15_angstrom": {"Al7": [2.55, 2.91, 5.19], "Al10": [0.99, 1.39, 6.94], "O26": [1.79, 2.14, 3.66], "O31": [10.39, 2.23, 2.52], "O41": [6.32, 0.5, 5.38], "O46": [2.38, 8.59, 0.51], "O47": [7.28, 9.44, 4.17], "O49": [1.82, 10.52, 2.38], "O53": [3.82, 2.07, 9.33], "O55": [3.51, 3.98, 6.38], "O58": [6.33, 2.12, 3.31], "O59": [8.57, 4.24, 5.89], "O60": [2.77, 1.56, 6.66], "O62": [5.34, 2.15, 7.06], "O63": [8.15, 3.98, 3.27], "O66": [2.39, 4.54, 4.14], "O69": [9.63, 10.05, 7.94], "O83": [11.51, 0.21, 5.59], "Zr91": [11.27, 0.7, 3.61], "Zr96": [4.42, 5.47, 5.42], "Zr105": [6.77, 2.6, 5.64], "Zr106": [8.38, 2.46, 1.84], "S110": [8.9, 1.1, 4.73]}}, {"charge": "0", "unpaired_electrons": 0, "lowest_of_the_charges_tried_at_fermi_levels": "above 2.09 eV and below 4.47 eV", "formation_energy_in_r2scan_ev": 3.93, "bonds_of_the_added_S": "Al at 2.41, Zr at 2.48, Zr at 2.56, Zr at 2.85, Zr at 2.91 Å", "unpaired_electrons_tried_in_either_method": [0], "starts": {"HSE06": 1, "r²SCAN": 9}, "largest_force_ev_per_angstrom": 0.015, "relaxed_positions_of_atoms_that_moved_over_0.15_angstrom": {"Al7": [2.53, 2.87, 5.2], "Al11": [2.17, 9.88, 8.97], "O21": [10.27, 9.89, 3.22], "O26": [1.74, 2.15, 3.69], "O31": [10.42, 2.26, 2.44], "O42": [9.24, 2.75, 10.51], "O46": [2.39, 8.51, 0.7], "O47": [7.26, 9.4, 4.09], "O49": [1.77, 10.58, 2.31], "O60": [2.61, 1.44, 6.45], "O66": [2.46, 4.53, 4.19], "O69": [9.63, 10.08, 7.91], "O71": [9.15, 0.25, 10.11], "O74": [8.02, 1.71, 6.93], "O83": [11.3, 0.24, 5.54], "Zr91": [11.22, 0.7, 3.54], "Zr98": [0.1, 9.41, 6.34], "Zr105": [7.26, 2.69, 5.34], "Zr106": [8.37, 2.37, 1.88], "Zr108": [5.39, 8.51, 3.84], "S110": [8.85, 1.03, 4.42]}}, {"charge": "−1", "unpaired_electrons": 1, "carriers": "some trapped elsewhere in the film", "lowest_of_the_charges_tried_at_fermi_levels": "above 4.47 eV", "formation_energy_in_r2scan_ev": 7.53, "correction_included_in_hse06_ev": 0.03, "bonds_of_the_added_S": "Al at 2.44, Zr at 2.48, Zr at 2.56, Zr at 2.83, Zr at 2.97 Å", "atoms_with_most_spin": [{"atom": "Zr99", "spin": 0.58, "from_the_added_atom_angstrom": 6.3, "bonds": "O at 2.02, O at 2.04, O at 2.13, O at 2.20, O at 2.25, O at 2.48 Å"}, {"atom": "Zr101", "spin": 0.1, "from_the_added_atom_angstrom": 4.7, "bonds": "O at 2.06, O at 2.07, O at 2.10, O at 2.11, O at 2.19, O at 2.35, O at 2.46 Å"}], "other_minima": [{"uncorrected_energy_over_this_in_hse06_ev": 0.1, "unpaired_electrons": 1}], "unpaired_electrons_tried_in_either_method": [1], "starts": {"HSE06": 3, "r²SCAN": 10}, "largest_force_ev_per_angstrom": 0.035, "relaxed_positions_of_atoms_that_moved_over_0.15_angstrom": {"Al7": [2.55, 2.86, 5.2], "O21": [10.27, 9.91, 3.18], "O26": [1.75, 2.13, 3.68], "O30": [0.3, 7.93, 7.83], "O31": [10.44, 2.24, 2.42], "O47": [7.27, 9.43, 4.13], "O49": [1.79, 10.51, 2.3], "O55": [3.53, 3.92, 6.43], "O60": [2.65, 1.45, 6.49], "O66": [2.46, 4.52, 4.18], "O69": [9.59, 10.17, 7.88], "O74": [8.01, 1.72, 6.93], "O83": [11.37, 0.23, 5.54], "Zr91": [11.26, 0.67, 3.54], "Zr97": [0.55, 9.11, 1.55], "Zr105": [7.27, 2.68, 5.33], "Zr106": [8.4, 2.34, 1.83], "S110": [8.88, 1.02, 4.45]}}]}